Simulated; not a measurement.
{"fragment": "Co(CO)4", "formula": "CoC4O4", "covered_by": "CO*, 4 in the cell, or 3.6 a nm²", "face": "CoSi₂(111)", "about": "Part of a network of reactions for the thermal atomic layer deposition of CoSi2 on itself. The slab was cut from the crystal at rev-vdW-DF2's lattice (a = 5.349 Å), and is 10.7 Å thick, with its lowest 50% of atoms held and Si outermost. In rev-vdW-DF2 it had the lowest surface energy of 18 endings of 9 low-index faces that aren't polar, each in its smallest cell, at chemical potentials midway between those of the film's equilibria with its two neighbouring solids. In rev-vdW-DF2's tests of this slab with Cl, CO and an adatom, a finer k-mesh than the energies' moved an energy of adsorption by up to 0.02 eV (1.6%), a wider cell (where the site was the same) by 0.01 eV (1.2%), and more held layers by 0.09 eV (7.5%), where the percentages are of those energies' mean size.", "method": "Plane-wave PAW DFT in our DFT code. rev-vdW-DF2 made the structures and vibrations, from starts that learned potentials proposed, and r²SCAN+rVV10, optB88-vdW and RPBE are single points on those structures. optB88-vdW is close kin to rev-vdW-DF2, so their agreement shows little. RPBE has no dispersion, so it binds large fragments too weakly, to the slab and to each other. A star marks what is adsorbed. Energies are electronic, with no zero-point energy unless they say so. PET-MAD ran with D3 dispersion. The slab is Co36Si72, with its lowest 54 atoms held, in a cell of 1.12 nm² by 30 Å, with a dipole correction. Its k-mesh is 2×2 shifted for structures and 3×3 shifted for energies, which are extrapolated from a Gaussian smearing of 0.2 eV. Each energy had a search for lower electronic states. rev-vdW-DF2's also tested for a magnet, and the other methods have spin only where it found one. In a bond or a structure the slab's atoms are marked (s) and the layer's (l), and z is from the slab's highest atom under the layer alone. Atoms count as bonded within 1.22 times the sum of their covalent radii plus 0.1 Å, and hollows of different stacking aren't told apart. Wavenumbers are with the slab held still, so by the reduced mass the stretch of a bond to one of its atoms is too low, by up to about half where that atom is much the lighter. The layer is held still too, so the stretch of a heavy atom's bond to one of its light atoms can be several times too low. The layer's copies are spectators, and whatever the equation names is added to them. Every structure has that same count, which stay whole on the slab but are arranged anew, and its energy is taken against the layer alone, as its own search arranged it, which needn't be the lowest way. What is added can squeeze the spectators into the rest of a small cell, which can cost more than on a wide face at this coverage. Only a metal atom that is added, bare or in a complex, may bond to spectators, and not if one of its ligands is their like. Any other bond to one counts as another species, and so as another step. Whether such a layer would form, or last at a process's temperature, isn't tested here.", "the_layer_alone_in_rev-vdW-DF2": {"copies_by_their_bonds": {"C to 1 Co": 4}}, "known_errors": ["Against 9 binding energies of H, O and small molecules on Ru, Rh and Ir, derived from measurements, the mean absolute error was 0.33 eV (29% of the mean size) in rev-vdW-DF2, 0.49 (43%) in r²SCAN+rVV10, 0.33 (29%) in optB88-vdW and 0.29 (25%) in RPBE. In rev-vdW-DF2, all of them were too strong. RPBE's error is mostly that of NH₃ and two alkanes, which it binds too weakly or not at all. In rev-vdW-DF2, 7 differences between them of over 0.2 eV (0.61 on average) were 25% off, and 100% had the right sign. So rev-vdW-DF2 missed our pass mark (0.2 eV and 25%, with differences under 50% off and 85% right in sign). Trends between faces are barely tested. No measured case had a halogen, a precursor or a large ligand, or was on Mo or a compound.", "In all 26 whole reactions that were checked against tabulated enthalpies (of metal halides, carbonyls and RuO₄), all four methods put the way from the gaseous precursor to the film too far uphill, by a mean 1.6 to 1.9 eV a molecule (47% to 57% of the mean size). Their spread doesn't show this error, and how it's shared among the steps is unknown.", "That check is of clean faces. Among spectators only two values were checked, water's binding among O on Ru and CO's barrier to burning among O on Rh (with 0.44 of a layer, against the measured 0.5), and the mean absolute error was 0.18 eV (20% of the mean size) in rev-vdW-DF2, 0.33 (37%) in r²SCAN+rVV10, 0.18 (21%) in optB88-vdW and 0.27 (30%) in RPBE. These are too few for a pass.", "A lower arrangement may exist. A fragment that is no step's reactant has seldom had such a start.", "Of 161 random states and tops on covered faces, a search twice as long from another seed found one lower by over 0.1 eV for 29 (18%), by 1.12 eV at most, and only a higher one for 25. It found one for 1 of the 2 that had none.", "In 14 random cases with no spin in the narrower cells, VASP's r²SCAN+rVV10 gave the saddles' heights over their two ends within 0.008 eV of this program's on average (1.0% of their mean size), and 0.04 eV at worst."], "search": "The learned potential PET-MAD relaxed 56 starts, and then 32 changes to the lowest. The starts brought the free molecule down onto the layer or into a hole in it, or took its poses from the clean face, so a lower form may lie behind a barrier. Another learned potential relaxed the lowest again. DFT relaxed 6 of the proposed structures.", "reaction": "Co(CO)4(g) → Co(CO)4*", "its_energy_eV": {"covered": {"rev-vdW-DF2": -1.73, "r²SCAN+rVV10": -1.88, "optB88-vdW": -1.72, "RPBE": -0.22, "range": "1.66 eV, 120% of their mean size (0.16 eV without RPBE)", "signs": "agree"}, "clean": {"rev-vdW-DF2": -1.89, "r²SCAN+rVV10": -2.08, "optB88-vdW": -1.81, "RPBE": -0.58}}, "rise_from_the_clean_face_eV": {"rev-vdW-DF2": 0.16, "r²SCAN+rVV10": 0.19, "optB88-vdW": 0.09, "RPBE": 0.36, "range": "0.27 eV, 135% of their mean size (0.10 eV without RPBE)", "signs": "agree"}, "entrance": "PET-MAD pressed the molecule through the layer onto the slab and lifted it off in several ways, and DFT relaxed only the highest point of the lowest one or two, with the height of its centre held and springs that keep its bonds from stretching far, which can raise it. A point whose layer then moved by over 0.8 Å is passed over, so the easiest way in may be lower. It lay 3.6 Å from the slab, and at -0.19 eV against the free molecule in rev-vdW-DF2. So no clear barrier over the gas was seen, but the potential may hide one further in.", "in_rev-vdW-DF2": {"bonded": "Co to 1 Co and 1 Si; C to 1 Co and 1 Si; O to 1 Si", "bonded_on_the_clean_face": "Co to 1 Co and 1 Si; C to 1 Co and 1 Si; O to 1 Si", "bonds_to_the_slab_Å": {"Co1–Si(s)": [2.46], "Co1–Co(s)": [2.73], "C8–Co(s)": [1.82], "C8–Si(s)": [2.14], "O9–Si(s)": [1.85]}, "own_bonds_Å": {"Co1–C2": 1.78, "C2–O3": 1.15, "Co1–C4": 1.79, "C4–O5": 1.15, "Co1–C6": 1.81, "C6–O7": 1.15, "Co1–C8": 1.85, "C8–O9": 1.28}, "bader_charge_e": -0.82, "bader_charges_e": {"Co1": 0.53, "C2": 0.96, "O3": -1.1, "C4": 0.97, "O5": -1.08, "C6": 0.94, "O7": -1.11, "C8": 0.33, "O9": -1.25}, "work_function_eV": {"the_layer_alone": 5.38, "with_it": 5.25}, "to_the_nearest_spectators_Å": ["O9–C(l) 2.83", "O5–O(l) 3.12", "O7–O(l) 3.33"], "structure_Å": "Co1 0.00 0.00 2.19; C2 -1.43 0.83 2.87; O3 -2.32 1.35 3.37; C4 1.29 0.04 3.43; O5 2.06 0.08 4.28; C6 -0.44 -1.71 2.58; O7 -0.75 -2.73 3.01; C8 0.73 1.51 1.41; O9 1.02 2.68 1.82; Co(s) 0.73 0.85 -0.30; Si(s) -1.23 -0.33 0.09; Si(s) 0.86 3.15 0.04; C(l) -1.28 4.28 1.41; O(l) 4.59 0.92 2.66; O(l) 0.80 -5.65 2.62"}, "run_times": ["a search for a fragment's layers with the learned potential PET-MAD (144 atoms): 5,457 s on 16 vCPUs (AMD EPYC).", "anneals by molecular dynamics, and relaxations with a learned potential, and not DFT (116 atoms): 148 s on one shared H100.", "relaxations with a learned potential, and not DFT, 2 runs (116 to 125 atoms): 1 to 2 s each on one shared H100.", "rev-vdW-DF2 relaxation of a slab in our DFT code, 10 runs (116 to 125 atoms): 111 to 1,064 s each on 16 vCPUs (AMD EPYC, Intel Xeon).", "rev-vdW-DF2 single point on a slab in our DFT code, with a search for lower electronic states, 6 runs (116 to 125 atoms): 44 to 869 s each on 16 vCPUs (AMD EPYC, Intel Xeon).", "a search for a fragment's poses with the learned potential PET-MAD (117 atoms): 2,709 s on 16 vCPUs (AMD EPYC).", "a search for a fragment's poses among spectators with the learned potential PET-MAD (125 atoms): 1,374 s on 16 vCPUs (Intel Xeon).", "r²SCAN+rVV10 single point on a slab in our DFT code, with a search for lower electronic states, 3 runs (116 to 125 atoms): 316 to 807 s each on 16 vCPUs (Intel Xeon).", "optB88-vdW single point on a slab in our DFT code, with a search for lower electronic states, 3 runs (116 to 125 atoms): 116 to 160 s each on 16 vCPUs (AMD EPYC, Intel Xeon).", "RPBE single point on a slab in our DFT code, with a search for lower electronic states, 3 runs (116 to 125 atoms): 39 to 77 s each on 16 vCPUs (AMD EPYC).", "rev-vdW-DF2 force constants of an adsorbate by finite differences in our DFT code, 2 runs (125 atoms): 415 to 821 s each on 16 vCPUs (AMD EPYC).", "rev-vdW-DF2 relaxation with a molecule's height held in our DFT code, with the learned potential PET-MAD choosing the steps, 2 runs (125 atoms): 1,454 to 3,616 s each on 16 vCPUs (Intel Xeon).", "rev-vdW-DF2 single point on a slab in our DFT code, with a search for lower electronic states (125 atoms): 1,272 s on 32 vCPUs (Intel Xeon).", "r²SCAN+rVV10 single point on a slab in our DFT code, with a search for lower electronic states (125 atoms): 542 s on 32 vCPUs (AMD EPYC).", "optB88-vdW single point on a slab in our DFT code, with a search for lower electronic states (125 atoms): 350 s on 32 vCPUs (AMD EPYC).", "RPBE single point on a slab in our DFT code, with a search for lower electronic states (125 atoms): 407 s on 32 vCPUs (AMD EPYC)."]}